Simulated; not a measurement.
{"formula": "Zn2CrO4", "space_group": "Imma", "property": "magnetocrystalline anisotropy and orbital moments", "method": {"name": "r²SCAN with spin–orbit coupling, by second variation with a local stand-in for r²SCAN's exchange–correlation kernel in the spins' response", "program": "dft", "known_error": "On 20 ferromagnetic metals in our tests, given their measured structures and orders, it had the measured easy direction for 15 and the anisotropy constant within a factor of two for 10, but another order can reverse its sign."}, "notes": ["The finest k-mesh has 2,744 points, with 89 empty bands and a smearing of 0.1 eV.", "An element's sites are numbered as they come in the structure.", "The remaining notes are on the crystal's structure and ground state.", "r²SCAN+U can choose the wrong magnetic order, or give one to a crystal that really has none."], "caution": "The crystal's structure or ground state is in some doubt; see the notes after the results.", "structure": {"cell": {"a": 5.827, "b": 5.881, "c": 8.493}, "sites": [["Zn", "4c", 0.25, 0.25, 0.25], ["Zn", "4e", 0, 0.25, 0.6356], ["Cr", "4a", 0, 0, 0], ["O", "8h", 0, 0.0121, 0.223], ["O", "8i", 0.2236, 0.25, 0.999]], "relaxed_in": "r²SCAN+U (U = 1 eV on Cr)", "starting_structure": "a calculated one from the Alexandria database"}, "values": {"anisotropy_constant_MJ_per_m3": null}, "ground_state": {"method": "r²SCAN+U", "program": "dft", "energy_above_hull_meV_per_atom": 64, "magnetic_order": "ferromagnetic"}, "notes_on_the_results": {"notes": ["None of the figures below is given as a value, since it is an oxide or a halide that comes out as a metal, which is often false and then spoils the anisotropy.", "Spin–orbit coupling is added to the collinear state by second variation. In r²SCAN the spin moments within atomic spheres are Zn1 −0.03, Cr 1.86, O1 −0.11 μB. This calculation leaves out the U, so its moments and gap differ from the ground state's. The net spin moment gives μ₀M = 0.32 T.", "The easiest direction comes out as c. Spins along b cost 0.047 meV per magnetic atom more, and along a, the hardest, 0.230. The barrier between the first two is K = 0.105 MJ/m³, to within about 0.014 from the k-points and their smearing.", "Orbital moments within atomic spheres, in second variation, with the spins along c and then along b, and positive where parallel to the atom's spin: Zn1 0.004 and 0.001; Cr −0.047 and −0.034 μB.", "The remaining notes are on the crystal's structure and ground state.", "The crystal comes out as a metal with its U, which suits insulators: a U favours moments, and an order of charges or orbitals that would open a gap can be missed."]}, "run_times": {"this_property": ["r²SCAN single point with force-theorem magnetic anisotropy, 2 runs (14 atoms, 7×7×7 k-mesh, spin-polarised): 40 s and 2.2 min (14×14×14 k-mesh for the non-self-consistent bands) on 16 vCPUs (AMD EPYC).", "pymatgen, Ewald sums of magnetic dipoles: 1 s on 4 vCPUs (AMD EPYC).", "Together these used 45 vCPU-minutes."]}}